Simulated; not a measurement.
{"formula": "NaVSi2O6", "space_group": "C2/c", "property": "the elastic constants, and the bulk, shear and Young's moduli, in a hybrid", "method": {"name": "small strains in a hybrid, starting from the crystal as relaxed in r²SCANh", "program": "dft", "run_in": "r²SCANh", "as_run": ["The DFT code strained the relaxed crystal in r²SCANh. Its stresses aren't corrected for its coarse k-mesh, since we make no such correction for a magnetic insulator."], "in_general": "The crystal is strained slightly along each independent direction, in the hybrid that relaxed it and its own magnetic order. Each cell's atoms are relaxed on a coarse k-mesh, and r²SCAN's change of stress on a fine one corrects for that, except in a magnetic or correlated insulator, or where a strain nearly closes r²SCAN's gap. The moduli are Hill's means at 0 K. The DFT code relaxes the crystal and each strained cell's atoms, and gives the stresses. Our own scripts combine them and fit the constants."}, "notes": ["The DFT code strained the relaxed crystal in r²SCANh. Its stresses aren't corrected for its coarse k-mesh, since we make no such correction for a magnetic insulator."], "structure": {"cell": {"a": 9.63, "b": 8.693, "c": 5.291, "beta": 106.74}, "sites": [["Na", "4e", 0, 0.1993, 0.25], ["V", "4e", 0, 0.5934, 0.25], ["Si", "8f", 0.2079, 0.091, 0.7581], ["O", "8f", 0.1163, 0.419, 0.1474], ["O", "8f", 0.1371, 0.2575, 0.6913], ["O", "8f", 0.1476, 0.0095, 0.9848]], "relaxed_in": "r²SCANh", "starting_structure": "a measured one from the Crystallography Open Database"}, "values": {"bulk_modulus_in_GPa": 129, "shear_modulus_in_GPa": 77, "Young's_modulus_in_GPa": 194}, "notes_on_the_results": {"notes": ["Elastic constants in GPa (atoms relaxed under strains of about 1%, x along a and y in the plane of a and b): C₁₁ = 234, C₁₂ = 95.9, C₁₃ = 56.5, C₂₂ = 216, C₂₃ = 65.9, C₃₃ = 297, C₄₄ = 71.5, C₅₅ = 54.0, C₆₆ = 102, C₁₅ = 12.9, C₂₅ = 15.6, C₃₅ = 15.8, C₄₆ = −3.8.", "A polycrystal, by Hill's mean: bulk modulus 129 GPa, shear modulus 77.4 GPa, Young's modulus 194 GPa, Poisson's ratio 0.25."]}, "run_times": {"this_calculation": ["r²SCANh relaxation in a fixed cell for the elastic constants, 9 runs (20 atoms, 30 k-points, spin-polarised): from 51 s (2 steps) to 2.3 min (6 steps) on 16 vCPUs, summing to 14 min."]}}